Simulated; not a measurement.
{"formula": "RbZnNpS3", "space_group": "Cmcm", "property": "Bader charges", "method": {"name": "r²SCAN+rVV10, with Bader's analysis of the density", "program": "our DFT code", "known_error": "In our tests on over 100 crystals, our DFT code's and VASP's mean charges of an element differed by 0.01 e in the median, and by about 0.3 e at most, in perchlorates, where our DFT code's match a calculation with all the electrons."}, "notes": ["A Bader charge is not an oxidation state: in a salt it's usually smaller, and in an alloy it also counts how the atoms share the space.", "Our own script averages the atoms' charges, and gives any maximum of the density on a bond between two like atoms of a non-metal or metalloid to those atoms.", "The values leave out spin–orbit coupling.", "The remaining notes are on the crystal's structure and ground state.", "A partly filled 5f shell has several states in r²SCAN, and a calculation can end in one that is up to 0.1 eV per atom above the lowest, with another gap and another ranking of the magnetic orders.", "The ground state's moments on neptunium are the spins alone, without the orbital moments that spin–orbit coupling brings. The real moments on neptunium, and their order, may be quite different, or they may vanish.", "r²SCAN puts the filled 5f levels of neptunium too high and the empty ones too low, so the real gap may be much wider than r²SCAN's.", "With spin–orbit coupling a gap in r²SCAN+rVV10 is usually too narrow, so it needn't be nearer the real one than the gap without.", "r²SCAN+rVV10 can choose the wrong magnetic order, or give one to a crystal that really has none."], "structure": {"cell": {"a": 4.071, "b": 14.415, "c": 10.798}, "sites": [["Rb", "4c", 0, 0.2594, 0.25], ["Zn", "4c", 0, 0.5406, 0.25], ["Np", "4a", 0, 0, 0], ["S", "4c", 0, 0.9436, 0.25], ["S", "8f", 0, 0.376, 0.5689]], "relaxed_in": "r²SCAN+rVV10", "starting_structure": "a calculated one from the Alexandria database"}, "values": {"mean_charges_e": {"Rb": 0.83, "Zn": 0.84, "Np": 1.87, "S": -1.18}, "mean_basin_volumes_Å3": {"Rb": 27.8, "Zn": 13.1, "Np": 20.6, "S": 32.3}}, "ground_state": {"method": "r²SCAN+rVV10", "program": "our DFT code", "energy_above_hull_meV_per_atom": 17, "magnetic_order": "antiferromagnetic"}, "run_times": {"this_property": ["Our DFT code, r²SCAN+rVV10 single point with Bader charges (24 atoms, 72 k-points, spin-polarised): 10 min on 16 vCPUs (Intel Xeon)."]}}